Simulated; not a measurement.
{"material": "amorphous As₁₅Ge₁₀Se₆₉S₆", "family": "selector and phase-change alloys", "design": {"base": "Se", "second": "As", "second_percent": 15, "third": "Ge", "third_percent": 10, "fourth": "S", "fourth_percent": 6}, "nominal_atomic_percent": {"As": 15.0, "Ge": 10.0, "S": 6.0, "Se": 69.0}, "method": "One cell of this glass, which learned potentials quenched from the melt and DFT then relaxed. One cell's values scatter about the glass's. The melts were cooled under a load, which was chosen to bring six trial glasses near their measured densities. So fast a quench leaves more disorder than a real glass has, and the composition may really crystallise or unmix. VASP then calculated the cells in r²SCAN+rVV10 at one k-point, without spin. A cell counts as relaxed if no force is over 0.15 eV/Å. A learned potential proposes how the ions follow a strain or a field, and directions in which it slides are pinned. That can leave one cell's modulus a fifth too high. The moduli are Voigt's averages, an upper bound. Neighbours are counted within 0.4 Å of the sum of their covalent radii but not across four-membered rings, and their means are over the atoms. The mean bond length averages each kind of bond's median. The formation energy is from the elements' crystals and molecules, whose runs had their own cutoff and k-meshes, with no correction. The electrons' responses are plain r²SCAN's. The spectrum is of independent electrons on a finer mesh, with the empty bands raised by HSE06's shift. Tauc's line is fitted where α is 100,000 to 400,000 per cm. The index is at 1550 nm, from that spectrum alone. The index leaves out the defects' absorption, below the Tauc gap or under 0.25 eV in r²SCAN. A nearly gapless cell's index can be a fifth from the others'.", "check_against_measurements": {"summary": "Against measurements on chalcogenide films and glasses, this method's mean error, and its root-mean-square error in a change, were: density 3% low and 4% (32 cases, and 1 with no value); Young's modulus 14% low and 20% (32 cases); index 7% high and 11% (18 cases); dielectric constant κ 4% high and 24% (8 cases, and 2 with no value); Tauc gap 22% low and 29% (27 cases). Over amorphous materials of all sorts, they were 1% high and 2% for 50 bond lengths, and 1% high and 13% for 53 coordination numbers. Between like materials the Tauc gap did no better than predicting no change. There were too few cases to judge dielectric constant κ. No formation energy or thermal conductivity was compared.", "properties": {"density": {"bar": "met", "least_change_taken_as_resolved": "10%"}, "Young's modulus": {"bar": "missed, with an error in a change of 20%, against a bar of 13% and 44% for predicting no change", "least_change_taken_as_resolved": "22%"}, "refractive index": {"bar": "missed, with an error in a change of 11%, against a bar of 3.5% and 22% for predicting no change", "least_change_taken_as_resolved": "13%"}, "mean bond length": {"bar": "missed, with an error in a change of 2.7% among films, against a bar of 2% and 22% for predicting no change", "least_change_taken_as_resolved": "4%"}, "mean coordination number": {"bar": "missed, with an error in a change of 13% (15% among films), against a bar of 10% and 69% for predicting no change", "least_change_taken_as_resolved": "17%"}}, "failed": {"Tauc gap, between like materials": "an error in a change of 29%, against a bar of 9% and 24% for predicting no change"}}, "atoms_in_the_cell": {"As": 14, "Ge": 10, "S": 6, "Se": 67}, "density_g_per_cm3": 4.183, "youngs_modulus_gpa": 15.252, "mean_coordination": 2.351, "mean_bond_length_angstrom": 2.378, "formation_energy_ev_per_atom": -0.06, "bulk_modulus_gpa": 12.651, "shear_modulus_gpa": 5.871, "failures": [], "structure_from_the_learned_potential": {"cubic_cell_side_angstrom": 14.267, "positions_angstrom": {"As": [[2.007, 13.8, 10.42], [3.213, 6.437, 7.426], [6.859, 3.083, 14.107], [12.421, 10.389, 9.414], [8.938, 12.68, 3.44], [7.418, 7.892, 9.415], [7.711, 8.315, 5.216], [4.331, 4.458, 10.035], [12.91, 5.639, 4.296], [1.635, 11.892, 1.548], [7.779, 1.868, 3.281], [11.047, 3.776, 10.229], [10.817, 5.566, 11.953], [13.746, 3.633, 1.519]], "Ge": [[0.991, 12.614, 5.051], [1.211, 1.296, 3.105], [7.207, 8.821, 1.787], [5.016, 12.042, 10.708], [7.621, 5.389, 3.004], [3.485, 8.446, 1.54], [12.671, 10.161, 12.5], [0.129, 8.379, 6.996], [2.878, 5.458, 1.408], [7.856, 4.586, 9.236]], "S": [[8.868, 3.643, 2.406], [4.413, 12.531, 8.615], [11.018, 9.677, 11.068], [11.415, 4.141, 5.254], [12.425, 2.441, 5.579], [4.27, 3.907, 2.334]], "Se": [[9.845, 0.646, 3.157], [0.934, 6.172, 6.693], [7.783, 6.645, 1.024], [6.564, 1.178, 1.296], [13.01, 13.136, 4.474], [13.184, 9.339, 1.685], [7.334, 12.565, 10.967], [1.951, 10.88, 3.733], [13.804, 0.689, 8.312], [2.567, 3.155, 8.907], [5.411, 4.998, 3.869], [12.179, 11.99, 13.955], [8.888, 2.45, 12.867], [13.305, 4.509, 9.897], [7.206, 2.315, 9.107], [14.106, 0.551, 13.008], [13.121, 8.239, 13.858], [10.026, 4.985, 8.412], [8.7, 6.114, 4.983], [7.393, 9.843, 13.935], [5.506, 1.319, 6.005], [13.557, 14.254, 2.482], [10.222, 0.176, 9.249], [12.932, 8.112, 8.821], [13.247, 5.561, 12.072], [7.531, 2.168, 6.76], [13.342, 9.106, 4.985], [4.518, 9.705, 10.755], [2.045, 7.109, 2.905], [10.44, 3.977, 13.77], [7.355, 13.4, 13.193], [2.045, 9.808, 7.236], [2.548, 10.128, 0.185], [4.116, 6.854, 14.196], [5.205, 9.278, 2.963], [7.681, 5.177, 11.576], [6.08, 11.775, 0.017], [3.564, 13.38, 1.716], [9.262, 9.117, 6.876], [5.834, 13.26, 5.773], [1.418, 1.57, 11.568], [6.514, 12.971, 3.551], [11.281, 10.673, 1.414], [3.504, 13.056, 12.187], [11.576, 7.553, 4.927], [3.908, 4.017, 12.34], [14.264, 10.894, 10.933], [11.879, 13.873, 7.666], [11.905, 1.021, 12.419], [9.487, 12.713, 5.79], [0.914, 11.866, 7.327], [3.542, 4.041, 6.957], [3.002, 6.449, 9.835], [1.277, 4.344, 0.055], [2.532, 1.117, 1.111], [6.436, 7.193, 11.501], [2.14, 0.433, 5.09], [13.738, 2.911, 7.371], [6.551, 6.135, 8.006], [8.087, 11.189, 6.883], [5.592, 9.327, 8.706], [10.916, 13.453, 11.244], [8.812, 9.473, 3.399], [3.671, 0.391, 8.876], [12.421, 5.6, 1.938], [5.286, 2.095, 12.553], [0.771, 3.583, 3.563]]}}, "structure_relaxed_by_dft": {"cubic_cell_side_angstrom": 14.23, "positions_angstrom": {"As": [[1.996, 13.774, 10.372], [3.144, 6.382, 7.379], [6.853, 3.122, 14.123], [12.047, 10.226, 9.144], [8.936, 12.598, 3.364], [7.352, 7.927, 9.485], [7.686, 8.283, 5.419], [4.217, 4.432, 10.037], [12.804, 5.587, 4.322], [1.74, 11.835, 1.362], [7.82, 1.787, 3.271], [10.913, 3.864, 10.37], [10.787, 5.749, 12.024], [13.687, 3.638, 1.527]], "Ge": [[1.023, 12.548, 4.916], [1.298, 1.282, 3.002], [7.306, 8.837, 1.91], [4.953, 11.966, 10.649], [7.632, 5.382, 3.103], [3.586, 8.36, 1.569], [12.306, 10.246, 12.288], [0.139, 8.342, 6.888], [2.932, 5.352, 1.536], [7.786, 4.626, 9.279]], "S": [[8.833, 3.632, 2.424], [4.333, 12.518, 8.558], [10.732, 9.499, 10.865], [11.23, 4.103, 5.234], [12.102, 2.308, 5.427], [4.277, 3.809, 2.54]], "Se": [[9.891, 0.582, 2.99], [0.89, 6.111, 6.588], [7.926, 6.672, 1.162], [6.571, 1.163, 1.283], [13.028, 13.126, 4.308], [13.426, 9.427, 1.372], [7.296, 12.344, 10.907], [1.938, 10.806, 3.567], [14.044, 0.587, 7.916], [2.442, 3.15, 8.914], [5.441, 4.992, 3.995], [11.561, 11.852, 13.902], [8.914, 2.538, 12.93], [13.225, 4.375, 9.973], [7.209, 2.317, 9.206], [14.028, 0.316, 12.975], [13.287, 8.391, 13.473], [9.96, 5.002, 8.459], [8.68, 6.078, 5.127], [7.775, 9.954, 14.123], [5.617, 1.393, 6.034], [13.68, 14.142, 2.298], [10.436, 0.442, 9.131], [13.052, 8.056, 8.826], [13.228, 5.652, 12.02], [7.675, 2.122, 6.895], [13.265, 9.068, 4.916], [4.342, 9.65, 10.625], [2.101, 7.078, 2.943], [10.391, 4.144, 13.843], [7.31, 13.337, 13.074], [2.089, 9.726, 7.082], [2.677, 9.968, 0.109], [4.275, 6.678, 0.066], [5.254, 9.336, 2.971], [7.631, 5.302, 11.62], [6.188, 11.735, 0.109], [3.652, 13.338, 1.627], [9.293, 9.127, 7.033], [5.912, 13.304, 5.806], [1.298, 1.5, 11.598], [6.52, 12.981, 3.565], [11.28, 10.312, 1.443], [3.543, 13.088, 12.151], [11.482, 7.517, 4.923], [3.831, 3.953, 12.361], [13.625, 11.324, 10.646], [12.021, 13.599, 7.824], [11.85, 1.076, 12.572], [9.577, 12.693, 5.695], [0.964, 11.796, 7.191], [3.524, 3.975, 6.994], [2.903, 6.444, 9.787], [1.353, 4.242, 0.133], [2.643, 1.14, 1.009], [6.247, 7.25, 11.501], [2.273, 0.36, 4.933], [13.425, 2.73, 7.248], [6.478, 6.152, 8.043], [8.245, 11.257, 6.992], [5.568, 9.373, 8.645], [10.582, 13.775, 11.296], [8.783, 9.491, 3.638], [3.65, 0.422, 8.826], [12.459, 5.666, 1.938], [5.284, 2.102, 12.564], [0.703, 3.517, 3.604]]}}, "run_times": ["melt and quench on a learned NEP in LAMMPS, and an anneal on PET-MAD-S 1.6, 6 runs (97 to 103 atoms): 954 to 1,447 s each on 4 vCPUs (AMD EPYC).", "r²SCAN+rVV10 relaxation in VASP, 6 runs (97 to 103 atoms): 759 to 1,291 s each on 16 vCPUs (AMD EPYC, Intel Xeon).", "r²SCAN response to a field in VASP, 4 runs (97 to 103 atoms): 955 to 3,091 s each on 16 vCPUs (AMD EPYC, Intel Xeon).", "r²SCAN+rVV10 force constants in VASP, 4 runs (97 to 103 atoms): 442 to 814 s each on 16 vCPUs (AMD EPYC).", "r²SCAN+rVV10 elastic constants in VASP, with no result: 1,073 s on 16 vCPUs (AMD EPYC).", "HSE06 levels in VASP, 4 runs (97 to 103 atoms): 164 to 250 s each on 16 vCPUs (AMD EPYC).", "r²SCAN optical spectrum in VASP, 4 runs (97 to 103 atoms): 515 to 893 s each on 16 vCPUs (AMD EPYC, Intel Xeon).", "r²SCAN+rVV10 elastic constants in VASP, 5 runs (97 to 103 atoms): 968 to 1,374 s each on 16 vCPUs (AMD EPYC, Intel Xeon)."]}